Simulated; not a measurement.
{"formula": "YSc2Zr2", "space_group": "P4/mbm", "property": "magnetic ground state among collinear orders", "method": {"name": "r²SCAN", "program": "dft", "known_error": "On metals with no moment on V to Ni or in an f shell in our tests, it told rightly whether a magnet has a net moment or is an antiferromagnet in 4 of 7, gave moments to 7 of 18 that have no magnetic order, and made weak magnets' moments several times too large. Its competing phases and elements may have used any of our builds. Put on one zero, their energies agreed within 0.13 meV per atom in nine of ten, but about one magnetic run in fifty ended in another state."}, "notes": ["The moments are spins alone, and a site's is that within a sphere whose radius is about 0.4 of its atom's shortest bond."], "caution": "Some of these results are doubtful; see the notes after them.", "values": {"magnetic_order": "antiferromagnetic", "kind_of_order_is_decided_in_this_method": true, "net_moment_μB_per_formula_unit": 0.0, "site_moments_μB": {"Sc": [0.17, -0.17], "Zr": [0.27, -0.27]}, "list_of_orders": [{"order": "the ground state's order (spins opposed in none of the Sc–Zr pairs at 3.05 Å, all at 3.10 Å and all of the Zr–Zr pairs at 4.85 Å)", "energy_meV_per_magnetic_atom": -4.7}, {"order": "parallel spins (0.1 μB on Sc)", "energy_meV_per_magnetic_atom": 0}, {"order": "spins opposed in half of the Zr–Zr pairs at 4.85 Å (no moment on Sc)", "energy_meV_per_magnetic_atom": 0.4}]}, "structure": {"cell": {"a": 8.664, "c": 3.44}, "sites": [["Y", "2a", 0, 0, 0], ["Sc", "4h", 0.1721, 0.6721, 0.5], ["Zr", "4g", 0.3775, 0.8775, 0]], "relaxed_in": "r²SCAN", "starting_structure": "a calculated one from the Alexandria database"}, "ground_state": {"method": "r²SCAN", "program": "dft", "energy_above_hull_meV_per_atom": 106}, "notes_on_the_results": {"notes": ["By their coarse meshes of k-points, the list's energies can be several meV off.", "Spins are parallel out to 3.05 Å, and opposed in all of the Sc–Zr pairs at 3.11 Å and in none of the Sc–Sc pairs at 3.44 Å. DFT often gives a metal weak moments that the real one lacks, so this one's may not be real.", "This is the lowest state found from 12 collinear starts. The list's distances and energies, per Sc or Zr atom, are from rougher runs with fewer k-points, on the structure relaxed from parallel spins. With the two compared states relaxed and with the full k-points, this state lies 4.9 meV per Sc or Zr atom below parallel spins. The list leaves out the state without moments, which lies at +5.9."]}}